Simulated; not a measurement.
{"formula": "Ag4Mo2O9", "space_group": "P-1", "property": "relaxed structure and formation energy", "method": {"name": "r²SCAN", "program": "dft", "known_error": "On oxides and halides in our tests, it missed measured formation enthalpies by 0.07 eV per atom and volumes by 1% on average. Its competing phases and elements may have used any of our builds. Put on one zero, their energies agreed within 0.13 meV per atom in nine of ten, but about one magnetic run in fifty ended in another state."}, "notes": ["DFT took every step of the relaxation. No distortion of lower symmetry was looked for, except any that an order of spins or orbitals brings, so the crystal may be unstable against one.", "The hull is built from a list of measured and predicted phases of these elements, in the same method. Most of those were relaxed by a learned potential and then loosely by DFT, which in a few left the potential's cell as it was.", "In our tests the cohesive energies of 22 transition metals missed by 0.4 eV per atom on average, and a compound carries its elements' errors in proportion.", "The states at the Fermi level are averaged over about 0.1 eV.", "A label such as Ag1 counts that element's sites, in the structure's order.", "The formation energy is relative to fcc Ag, bcc Mo and O₂ molecules.", "Our list of phases has no other structure of this formula, so none was compared.", "Without a U, r²SCAN can turn an insulating oxide or halide with moments into a metal.", "r²SCAN can give a metal moments that are too large, or that the real one lacks, and can choose the wrong order."], "caution": "Some of these results are doubtful; see the notes after them.", "values": {"formation_energy_eV_per_atom": -1.177, "energy_above_hull_meV_per_atom": 51, "cohesive_energy_eV_per_atom": 4.4, "band_gap_eV": 0.0, "states_at_fermi_level_per_eV_per_atom": 0.3, "unenhanced_sommerfeld_coefficient_mJ_per_K2_per_mol_of_atoms": 0.72, "density_g_per_cm3": 6.47, "volume_Å3_per_atom": 13.13, "magnetic_order": "ferromagnetic", "kind_of_order_is_decided_in_this_method": false, "net_moment_μB_per_formula_unit": 0.3, "dimensions_of_bonding": 3, "is_polar": false, "nearest_neighbours_Å": {"Mo–O": 1.77, "Ag–O": 2.12}, "neighbours": {"Ag1 and Ag3": "5 O (3 at 2.12 to 2.17 and 2 at 2.83 to 2.97 Å) and 1 Ag at 2.65 Å [3 more O at 3.07 to 3.15 Å]", "Ag2": "6 O at 2.29 to 2.62 Å and 1 Ag at 2.95 Å [AgO₆ octahedron, uneven bonds, angles 79 to 107°]", "Ag4": "6 O (4 at 2.25 to 2.32 and 2 at 2.61 to 2.64 Å) and 1 Ag at 3.12 Å [AgO₆ octahedron, uneven bonds, angles 81 to 97°]", "Mo1 and Mo2": "6 O (3 at 1.77 to 1.80 and 3 at 2.10 to 2.18 Å) [MoO₆ octahedron, uneven bonds, angles 68 to 106°]", "O1": "1 Mo at 1.80 Å and 4 Ag (2 at 2.31 to 2.32 and 2 at 2.94 to 2.97 Å)", "O2": "1 Mo at 1.78 Å and 4 Ag (1 at 2.29 and 3 at 2.62 to 2.87 Å)", "O3 and O9": "2 Ag at 2.12 to 2.17 Å and 2 Mo at 2.17 to 2.18 Å", "O4 and O8": "1 Mo at 1.77 to 1.78 Å and 2 Ag at 2.30 to 2.46 Å", "O5 and O7": "1 Mo at 1.77 Å and 2 Ag (1 at 2.25 and 1 at 2.61 to 2.64 Å)", "O6": "2 Mo at 2.10 and 2.11 Å and 2 Ag at 2.13 Å"}, "shortest_distances_of_other_pairs_Å": {"Mo–Mo": 3.24, "Ag–Mo": 3.48}, "lowest_mixture_of_other_formulas": [{"formula": "Ag2MoO4", "space_group": "Fd-3m", "share_of_atoms": 0.933, "formation_energy_eV_per_atom": -1.314, "structure_is_from": "the Materials Project"}, {"formula": "O2", "space_group": "C2/m", "share_of_atoms": 0.067, "formation_energy_eV_per_atom": -0.028, "structure_is_from": "the Materials Project"}], "energy_above_that_mixture_meV_per_atom": 51}, "structure": {"cell": {"a": 5.434, "b": 5.47, "c": 14.694, "alpha": 92.82, "beta": 90.2, "gamma": 115.41}, "sites": [["Ag", "2i", 0.1478, 0.3778, 0.2504], ["Ag", "2i", 0.1456, 0.3265, 0.5035], ["Ag", "2i", 0.1412, 0.3368, 0.7503], ["Ag", "2i", 0.1693, 0.3309, 0.0004], ["Mo", "2i", 0.4815, 0.9924, 0.1399], ["Mo", "2i", 0.4926, 0.0156, 0.3605], ["O", "2i", 0.1945, 0.7025, 0.0898], ["O", "2i", 0.214, 0.7358, 0.4043], ["O", "2i", 0.2275, 0.0215, 0.2497], ["O", "2i", 0.2098, 0.9866, 0.5919], ["O", "2i", 0.2257, 0.0192, 0.9082], ["O", "2i", 0.283, 0.7648, 0.7487], ["O", "2i", 0.4724, 0.2796, 0.0927], ["O", "2i", 0.4866, 0.3122, 0.4139], ["O", "2i", 0.5039, 0.7467, 0.2482]], "relaxed_in": "r²SCAN", "before_relaxation": {"source": "a calculated one from the Alexandria database", "space_group": "P-1", "cell": {"a": 5.525, "b": 5.581, "c": 15.082, "alpha": 93.57, "beta": 90.06, "gamma": 115.6}, "sites": [["Ag", "2i", 0.1352, 0.368, 0.2506], ["Ag", "2i", 0.1443, 0.3191, 0.5049], ["Ag", "2i", 0.1561, 0.3448, 0.7506], ["Ag", "2i", 0.1726, 0.3262, 0.0009], ["Mo", "2i", 0.4675, 0.9815, 0.1413], ["Mo", "2i", 0.4791, 0.009, 0.3598], ["O", "2i", 0.182, 0.6921, 0.0877], ["O", "2i", 0.1998, 0.7302, 0.4037], ["O", "2i", 0.2153, 0.0122, 0.2499], ["O", "2i", 0.2249, 0.9917, 0.5913], ["O", "2i", 0.2397, 0.0295, 0.9071], ["O", "2i", 0.2967, 0.7726, 0.7476], ["O", "2i", 0.4592, 0.266, 0.094], ["O", "2i", 0.4739, 0.3044, 0.4156], ["O", "2i", 0.4898, 0.7402, 0.2481]]}}, "notes_on_the_results": {"notes": ["Through their 5 O, Ag1 and Ag3 each share a face with 1 Ag, edges with 2 Mo, and corners with 6 Ag (Ag–O–Ag 86 to 125°) and 4 Mo. Through their 6 O, Ag2 and Ag4 each share edges with 3 Ag, and corners with 4 Ag (Ag–O–Ag 86 to 125°) and 6 Mo. Through its 6 O, each Mo shares a face with 1 Mo, edges with 2 Ag, and corners with 10 Ag.", "Started from a learned potential's guess instead, DFT ends with 18 of the 30 atoms over 0.15 Å from the places that are given, by up to 0.24 Å for O, in a cell that is strained by up to 3%, and with other spins. That is 28 meV lower for all 30 atoms together, though on another k-mesh.", "The magnetic order is undecided, since the lowest states are too close to rank with confidence.", "Its Fermi level lies about 0.8 eV below a gap of about 1.2 eV, with 4 holes between them for every 30 atoms."]}, "run_times": {"relaxation_and_ground_state": ["The learned potential PET-MAD, first guess at the structure, which DFT may not use (30 atoms): 18 s on 4 vCPUs (AMD EPYC).", "r²SCAN single point, 37 runs: from 13 s (30 atoms, 72 k-points, light settings) to 2.1 min (30 atoms, 280 k-points, spin-polarised) on 16 vCPUs (AMD EPYC), summing to 28 min.", "r²SCAN relaxation, 8 runs (30 atoms): from 40 s (40 k-points, spin-polarised, 7 steps) to 3.3 min (112 k-points, spin-polarised, 15 steps) on 16 vCPUs (AMD EPYC), summing to 14 min.", "r²SCAN single point with band energies (30 atoms, 280 k-points, bands at 292 k-points, spin-polarised): 3.9 min on 16 vCPUs (AMD EPYC).", "Together these used 12 vCPU-hours."]}}